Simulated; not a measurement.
{"formula": "Y5Si4", "space_group": "Pnma", "property": "phonon spectrum", "method": {"name": "harmonic phonons by finite displacements in r²SCAN", "program": "The DFT code for the forces and phonopy 4.13 for the interpolation, with our own scripts for the force constants and sums", "known_error": "In our tests on crystals that r²SCAN makes magnetic metals, the highest optical frequency at Γ, without any longitudinal shift, was typically 4% from the measured one and at worst 19% (12 crystals), but it gave a stable ferromagnet (hcp Co) a large imaginary mode in two programs."}, "notes": ["The force constants are from frozen waves at 8 distinct wavevectors, on a superlattice that is at least 14 Å across.", "The k-mesh stands for a supercell 42 Å across, and not the 48 or more that we aim at in a metal, to keep within our limits on one calculation's memory and time.", "The electrons are smeared by 0.15 eV, which weakens any anomaly that comes from the Fermi surface.", "The sums over the modes are given whether or not the crystal survives to each temperature, and leave out anharmonicity, thermal expansion, the electrons' part and the spins' part.", "The k-points can move a metal's low modes far: in our tests a denser mesh raised one by half in one metal, and made a large imaginary one real in another.", "The spectrum is that of this magnetic state, and weak moments that the real metal lacks could hide an instability.", "An instability that the Fermi surface causes between the calculated wavevectors could be missed, as could a weak one to a uniform strain.", "The Debye temperature is that of a Debye spectrum with the same mean frequency, and can lie far from the usual one, which rests on the sound waves.", "The dispersion's lines are in the reciprocal axes of the conventional cell, and run from Γ up to the wave that doubles the primitive cell. A point with * is interpolated, which is least sure for the lowest branches, and can make a real mode imaginary. Only the lowest and the highest modes are listed, and … stands for the rest.", "Wavevectors q are in the reciprocal axes of the conventional cell."], "caution": "The crystal's structure or ground state is in some doubt; see the notes after the results.", "values": {"has_imaginary_modes": false, "highest_frequency_cm-1": 350, "optical_frequencies_at_gamma_cm-1": [55, 63, 85, 86, 87, 87, 88, 93, 96, 96, 98, 103, 107, 109, 110, 112, 112, 114, 115, 117, 118, 119, 121, 122, 122, 124, 126, 128, 130, 130, 130, 132, 134, 134, 135, 136, 136, 136, 143, 144, 144, 145, 145, 145, 146, 147, 149, 152, 152, 152, 157, 158, 158, 160, 171, 177, 181, 203, 205, 205, 207, 210, 211, 212, 214, 214, 216, 217, 219, 220, 220, 225, 226, 230, 232, 233, 239, 241, 243, 243, 244, 245, 247, 255, 256, 268, 268, 268, 271, 273, 274, 275, 278, 292, 297, 298, 298, 302, 308, 309, 313, 344, 344, 349, 350], "frequencies_at_zone_boundary_cm-1": {"q = (0, 1/2, 0)": [34, 34, 39, 39, 63, 63, 87, 87, 88, 88, 93, 93, 94, 94, 107, 107, 111, 111, 112, 112, 114, 114, 119, 119, 120, 120, 120, 120, 128, 128, 128, 128, 129, 129, 133, 133, 134, 134, 134, 134, 142, 142, 143, 143, 146, 146, 146, 146, 147, 147, 151, 151, 153, 153, 162, 162, 166, 166, 178, 178, 204, 204, 206, 206, 212, 212, 213, 213, 216, 216, 217, 217, 219, 219, 226, 226, 230, 230, 238, 238, 241, 241, 245, 245, 246, 246, 256, 256, 268, 268, 270, 270, 274, 274, 276, 276, 293, 293, 297, 297, 308, 308, 309, 309, 344, 344, 349, 349], "q = (1/2, 0, 0)": [58, 58, 66, 66, 75, 75, 86, 86, 87, 87, 90, 90, 96, 96, 106, 106, 108, 108, 114, 114, 115, 115, 119, 119, 120, 120, 121, 121, 122, 122, 125, 125, 127, 127, 129, 129, 133, 133, 133, 133, 134, 134, 140, 140, 144, 144, 145, 145, 154, 154, 157, 157, 158, 158, 162, 162, 164, 164, 175, 175, 209, 209, 211, 211, 211, 211, 212, 212, 214, 214, 218, 218, 224, 224, 225, 225, 229, 229, 233, 233, 243, 243, 244, 244, 244, 244, 246, 246, 270, 270, 272, 272, 274, 274, 274, 274, 299, 299, 299, 299, 315, 315, 317, 317, 348, 348, 349, 349], "q = (0, 0, 1/2)": [68, 68, 69, 69, 73, 73, 85, 85, 87, 87, 92, 92, 97, 97, 101, 101, 101, 101, 110, 110, 114, 114, 114, 114, 117, 117, 122, 122, 126, 126, 127, 127, 128, 128, 130, 130, 132, 132, 138, 138, 139, 139, 139, 139, 141, 141, 146, 146, 154, 154, 156, 156, 159, 159, 162, 162, 168, 168, 173, 173, 205, 205, 210, 210, 210, 210, 212, 212, 215, 215, 220, 220, 224, 224, 227, 227, 228, 228, 232, 232, 241, 241, 243, 243, 247, 247, 259, 259, 269, 269, 271, 271, 273, 273, 274, 274, 297, 297, 299, 299, 312, 312, 318, 318, 348, 348, 348, 348], "q = (1/2, 1/2, 0)": [68, 68, 68, 68, 72, 72, 72, 72, 91, 91, 91, 91, 104, 104, 104, 104, 110, 110, 110, 110, 115, 115, 115, 115, 120, 120, 120, 120, 126, 126, 126, 126, 129, 129, 129, 129, 132, 132, 132, 132, 137, 137, 137, 137, 146, 146, 146, 146, 151, 151, 151, 151, 161, 161, 161, 161, 171, 171, 171, 171, 209, 209, 209, 209, 212, 212, 212, 212, 216, 216, 216, 216, 224, 224, 224, 224, 231, 231, 231, 231, 243, 243, 243, 243, 245, 245, 245, 245, 271, 271, 271, 271, 274, 274, 274, 274, 299, 299, 299, 299, 316, 316, 316, 316, 348, 348, 348, 348], "q = (0, 1/2, 1/2)": [70, 70, 70, 70, 73, 73, 77, 77, 89, 89, 93, 93, 94, 94, 104, 104, 109, 109, 110, 110, 112, 112, 114, 114, 120, 120, 124, 124, 125, 125, 127, 127, 128, 128, 130, 130, 133, 133, 135, 135, 135, 135, 137, 137, 144, 144, 146, 146, 154, 154, 156, 156, 157, 157, 161, 161, 169, 169, 174, 174, 206, 206, 206, 206, 212, 212, 214, 214, 215, 215, 219, 219, 225, 225, 225, 225, 228, 228, 233, 233, 241, 241, 243, 243, 246, 246, 260, 260, 269, 269, 270, 270, 273, 273, 274, 274, 297, 297, 300, 300, 312, 312, 318, 318, 348, 348, 349, 349], "q = (1/2, 0, 1/2)": [70, 70, 75, 75, 78, 78, 88, 88, 89, 89, 99, 99, 99, 99, 102, 102, 106, 106, 109, 109, 113, 113, 114, 114, 116, 116, 119, 119, 122, 122, 126, 126, 127, 127, 130, 130, 132, 132, 135, 135, 137, 137, 143, 143, 146, 146, 147, 147, 148, 148, 159, 159, 159, 159, 161, 161, 172, 172, 175, 175, 209, 209, 210, 210, 211, 211, 212, 212, 213, 213, 218, 218, 223, 223, 226, 226, 229, 229, 233, 233, 243, 243, 244, 244, 247, 247, 247, 247, 269, 269, 271, 271, 273, 273, 274, 274, 298, 298, 299, 299, 309, 309, 313, 313, 348, 348, 349, 349], "q = (1/2, 1/2, 1/2)": [74, 74, 74, 74, 81, 81, 81, 81, 95, 95, 95, 95, 99, 99, 99, 99, 106, 106, 106, 106, 112, 112, 112, 112, 122, 122, 122, 122, 125, 125, 125, 125, 127, 127, 127, 127, 131, 131, 131, 131, 139, 139, 139, 139, 149, 149, 149, 149, 155, 155, 155, 155, 160, 160, 160, 160, 173, 173, 173, 173, 210, 210, 210, 210, 211, 211, 211, 211, 216, 216, 216, 216, 225, 225, 225, 225, 231, 231, 231, 231, 243, 243, 243, 243, 247, 247, 247, 247, 270, 270, 270, 270, 274, 274, 274, 274, 298, 298, 298, 298, 311, 311, 311, 311, 349, 349, 349, 349]}, "dispersion_cm-1": {"(ζ, 0, 0)": {"ζ = 0": [0, 0, 0, 55, 63, 85, 86, 87, 87, 88, 93, 96, 96, 98, 103, 107, 109, "…", 313, 344, 344, 349, 350], "ζ = 1/4*": [33, 36, 54, 66, 69, 79, 80, 86, 87, 88, 89, 98, 99, 100, 102, "…", 314, 346, 346, 349, 350], "ζ = 1/2": [58, 58, 66, 66, 75, 75, 86, 86, 87, 87, 90, 90, 95, 95, 106, 106, 108, 108, 113, 113, 115, 115, 119, 119, 121, 121, 121, 121, 122, 122, "…", 299, 299, 299, 299, 315, 315, 317, 317, 348, 348, 349, 349]}, "(0, ζ, 0)": {"ζ = 0": [0, 0, 0, 55, 63, 85, 86, 87, 87, 88, 93, 96, 96, 98, 103, 107, 109, "…", 313, 344, 344, 349, 350], "ζ = 1/4*": [17, 20, 32, 49, 55, 83, 86, 86, 87, 88, 91, 94, 96, 98, 103, "…", 309, 312, 344, 344, 349, 350], "ζ = 1/2": [34, 34, 39, 39, 63, 63, 87, 87, 88, 88, 93, 93, 94, 94, 107, 107, 111, 111, 112, 112, 114, 114, 119, 119, 120, 120, 120, 120, 128, 128, "…", 297, 297, 308, 308, 309, 309, 344, 344, 349, 349]}, "(0, 0, ζ)": {"ζ = 0": [0, 0, 0, 55, 63, 85, 86, 87, 87, 88, 93, 96, 96, 98, 103, 107, 109, "…", 313, 344, 344, 349, 350], "ζ = 1/4*": [36, 38, 59, 61, 67, 79, 86, 88, 88, 89, 94, 95, 95, 96, 100, "…", 315, 346, 346, 349, 350], "ζ = 1/2": [68, 68, 69, 69, 73, 73, 85, 85, 87, 87, 92, 92, 97, 97, 101, 101, 101, 101, 110, 110, 114, 114, 114, 114, 117, 117, 122, 122, 125, 125, "…", 299, 299, 312, 312, 318, 318, 348, 348, 348, 348]}}, "density_of_states": {"bin_width_cm-1": 20, "percent_of_modes": [0, 0, 1, 4, 7, 12, 15, 11, 5, 0, 11, 7, 7, 7, 4, 4, 0, 4]}, "mean_frequency_cm-1": 182, "mean_frequency_by_element_cm-1": {"Y": 134, "Si": 243}, "debye_temperature_of_the_mean_frequency_K": 349, "widest_gap_cm-1": 26, "branch_groups": [{"branches": 60, "range_cm-1": [0, 181], "kinetic_energy_percent": {"Y": 91}}, {"branches": 28, "range_cm-1": [203, 260], "kinetic_energy_percent": {"Si": 85, "Y": 15}}, {"branches": 8, "range_cm-1": [268, 278], "kinetic_energy_percent": {"Si": 93}}, {"branches": 8, "range_cm-1": [292, 318], "kinetic_energy_percent": {"Si": 90}}, {"branches": 4, "range_cm-1": [344, 350], "kinetic_energy_percent": {"Si": 96}}], "zero_point_energy_meV_per_atom": 33.9, "vibrational_free_energy_meV_per_atom": {"50 K": 34, "100 K": 30, "200 K": 13, "298 K": -14, "600 K": -142, "1000 K": -370}, "vibrational_entropy_J_per_K_mol_atoms": {"50 K": 2.6, "100 K": 9.8, "200 K": 22.5, "298 K": 31.5, "600 K": 48.2, "1000 K": 60.8}, "isochoric_heat_capacity_J_per_K_mol_atoms": {"50 K": 6.1, "100 K": 14.8, "200 K": 21.3, "298 K": 23.2, "600 K": 24.5, "1000 K": 24.8}, "isochoric_specific_heat_at_298_K_J_per_g_K": 0.375, "mean_on_site_force_constant_N_per_m": {"Y": 105, "Si": 104}, "rms_displacement_along_one_axis_at_298_K_Å": {"Y": 0.083, "Si": 0.086}, "rms_displacement_along_one_axis_at_0_K_Å": {"Y": 0.04, "Si": 0.053}, "rms_displacement_by_axis_at_298_K_Å": {"Y": {"a": 0.084, "b": 0.082, "c": 0.082}, "Si": {"a": 0.087, "b": 0.087, "c": 0.086}}}, "structure": {"cell": {"a": 7.468, "b": 14.657, "c": 7.683}, "sites": [["Y", "4c", 0.1411, 0.25, 0.0099], ["Y", "8d", 0.0333, 0.598, 0.6835], ["Y", "8d", 0.1862, 0.622, 0.1788], ["Si", "4c", 0.0173, 0.25, 0.6012], ["Si", "4c", 0.2561, 0.25, 0.375], ["Si", "8d", 0.1406, 0.0416, 0.9743]], "relaxed_in": "r²SCAN", "starting_structure": "a calculated one from the Materials Project"}, "ground_state": {"method": "r²SCAN", "program": "dft", "energy_above_hull_meV_per_atom": 12, "magnetic_order": "ferromagnetic", "kind_of_order_is_decided_in_this_method": false}, "notes_on_the_results": {"notes": ["The zone's boundary is listed only where a wave doubles the cell. The softest mode there has 81% of its kinetic energy on Y and 19% on Si, and moves the atoms mostly along a.", "The forces are those of its calculated ferromagnetic order at 0 K.", "The remaining notes are on the crystal's structure and ground state.", "The magnetic order is undecided, since the lowest states are too close to rank with confidence. DFT often gives a metal weak moments that the real one lacks, so this one's may not be real."]}, "run_times": {"this_property": ["r²SCAN single point, 132 runs (spin-polarised): from 97 s (36 atoms, 64 k-points) to 14 min (72 atoms, 32 k-points) on 16 vCPUs (AMD EPYC), summing to 16 h.", "phonopy, phonon spectrum and thermal properties from given force constants (36 atoms): 3 s on 4 vCPUs (AMD EPYC).", "phonopy, phonon density of states from given force constants (36 atoms): 2 s on 4 vCPUs (AMD EPYC).", "phonopy, phonon dispersion from given force constants (36 atoms): 3 s on 4 vCPUs (AMD EPYC).", "Together these used 260 vCPU-hours."]}}